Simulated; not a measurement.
{"formula": "Ba3Zn2In", "space_group": "P4/mmm", "property": "relaxed structure and formation energy", "method": {"name": "r²SCAN", "program": "dft", "known_error": "On alloys and other crystals with few anions or none in our tests, it missed measured formation enthalpies by 0.05 eV per atom and volumes by 1.5% on average. Its competing phases and elements may have used any of our builds. Put on one zero, their energies agreed within 0.13 meV per atom in nine of ten, but about one magnetic run in fifty ended in another state."}, "notes": ["A learned potential took the relaxation's first steps, and DFT finished it. No distortion of lower symmetry was looked for, except any that an order of spins or orbitals brings, so the crystal may be unstable against one.", "The hull is built from a list of measured and predicted phases of these elements, in the same method. Most of those were relaxed by a learned potential and then loosely by DFT, which in a few left the potential's cell as it was.", "The states at the Fermi level are averaged over about 0.1 eV.", "A label such as Ba1 counts that element's sites, in the structure's order.", "The formation energy is relative to bcc Ba, hcp Zn and tetragonal In.", "Our list of phases has no other structure of this formula, so none was compared."], "values": {"formation_energy_eV_per_atom": -0.282, "energy_above_hull_meV_per_atom": 56, "cohesive_energy_eV_per_atom": 2.19, "band_gap_eV": 0.0, "states_at_fermi_level_per_eV_per_atom": 0.68, "unenhanced_sommerfeld_coefficient_mJ_per_K2_per_mol_of_atoms": 1.61, "density_g_per_cm3": 5.12, "volume_Å3_per_atom": 35.55, "magnetic_order": "none", "dimensions_of_bonding": 3, "is_polar": false, "nearest_neighbours_Å": {"Ba–Zn": 3.55, "Ba–In": 3.65}, "neighbours": {"Ba1": "8 Zn at 3.56 Å and 6 Ba (2 at 4.04 and 4 at 4.14 Å)", "Ba2": "4 Zn at 3.55 Å, 4 In at 3.65 Å and 5 Ba (1 at 4.04 and 4 at 4.14 Å)", "Zn": "8 Ba (4 at 3.55 and 4 at 3.56 Å)", "In": "8 Ba at 3.65 Å"}, "lowest_mixture_of_other_formulas": [{"formula": "Ba28In11", "space_group": "Imm2", "share_of_atoms": 0.591, "formation_energy_eV_per_atom": -0.395, "structure_is_by_analogy": true}, {"formula": "BaZn5", "space_group": "Cmcm", "share_of_atoms": 0.377, "formation_energy_eV_per_atom": -0.26, "structure_is_from": "the Materials Project"}, {"formula": "Ba2Zn3", "space_group": "Immm", "share_of_atoms": 0.033, "formation_energy_eV_per_atom": -0.215, "structure_is_from": "Alexandria"}], "energy_above_that_mixture_meV_per_atom": 56}, "structure": {"cell": {"a": 4.139, "c": 12.447}, "sites": [["Ba", "1a", 0, 0, 0], ["Ba", "2g", 0, 0, 0.3249], ["Zn", "2h", 0.5, 0.5, 0.1634], ["In", "1d", 0.5, 0.5, 0.5]], "relaxed_in": "r²SCAN", "before_relaxation": {"source": "a calculated one from the Alexandria database", "space_group": "P4/mmm", "cell": {"a": 4.17, "c": 12.474}, "sites": [["Ba", "1a", 0, 0, 0], ["Ba", "2g", 0, 0, 0.326], ["Zn", "2h", 0.5, 0.5, 0.1633], ["In", "1d", 0.5, 0.5, 0.5]]}}, "notes_on_the_results": {"notes": ["The relaxed crystal is itself among the listed phases, one from Alexandria.", "No lower state came from starting with parallel or opposed spins."]}, "run_times": {"relaxation_and_ground_state": ["The learned potential PET-MAD, first guess at the structure, which DFT may not use (6 atoms): 14 s on 4 vCPUs (Intel Xeon).", "r²SCAN single point, 10 runs: from 8 s (6 atoms, 144 k-points, light settings) to 19 s (12 atoms, 72 k-points, spin-polarised, light settings) on 4 vCPUs (AMD EPYC), summing to 2.5 min.", "r²SCAN relaxation (6 atoms, 243 k-points, 7 steps): 22 s on 4 vCPUs (AMD EPYC).", "r²SCAN relaxation (6 atoms, 432 k-points, 5 steps): 10 s on 16 vCPUs (AMD EPYC).", "r²SCAN single point with band energies (6 atoms, 196 k-points, bands at 121 k-points): 12 s on 4 vCPUs (AMD EPYC).", "Together these used 16 vCPU-minutes."]}}